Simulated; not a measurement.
{"formula": "LaMg3", "space_group": "P6_3/mmc", "property": "Bader charges", "method": {"name": "r²SCAN, with Bader's analysis of the density", "program": "our DFT code", "known_error": "In our tests on over 100 crystals, our DFT code's and VASP's mean charges of an element differed by 0.01 e in the median, and by about 0.3 e at most, in perchlorates, where our DFT code's match a calculation with all the electrons."}, "notes": ["A Bader charge is not an oxidation state: in a salt it's usually smaller, and in an alloy it also counts how the atoms share the space.", "Our own script averages the atoms' charges, and gives any maximum of the density on a bond between two like atoms of a non-metal or metalloid to those atoms.", "Electrons between the atoms, as in an electride, count as an atom's unless the density has a maximum there."], "structure": {"cell": {"a": 6.964, "c": 5.257}, "sites": [["La", "2c", "1/3", "2/3", 0.25], ["Mg", "6h", 0.8415, 0.683, 0.25]], "relaxed_in": "r²SCAN", "starting_structure": "a calculated one from the Materials Project"}, "values": {"mean_charges_e": {"La": 0.73, "Mg": -0.24}, "mean_basin_volumes_Å3": {"La": 31.4, "Mg": 26.3}}, "ground_state": {"method": "r²SCAN", "program": "our DFT code", "energy_above_hull_meV_per_atom": 58, "magnetic_order": "none"}, "notes_on_the_results": {"notes": ["The remaining notes are on the crystal's structure and ground state.", "The crystal lies 58 meV per atom above another structure of this formula, a measured one (COD 1539226) in space group Fm-3m."]}, "run_times": {"this_property": ["Our DFT code, r²SCAN single point with Bader charges (8 atoms, 490 k-points): 16 s on 4 vCPUs (AMD EPYC)."]}}